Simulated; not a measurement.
{"formula": "Pd3Bi2Se", "space_group": "C2/c", "property": "optical response and colour of a metal", "method": {"name": "r²SCAN", "program": "dft", "known_error": "In our tests on 21 metals, its reflectance near 633 nm missed the measured one by 4 percentage points in the median, but by 19 to 28 in copper, TiN and AuAl₂, and in an earlier test by 38 in VN."}, "notes": ["The spectrum is that of independent particles, without local fields or spin–orbit coupling. The free electrons' damping isn't calculated, but taken as 0.1 eV. The transitions between bands are smeared by 0.1 eV, and their lifetimes, which would smooth peaks and dips, are left out.", "A reflectance is a flat surface's at normal incidence, and the colour is that of its mirror reflection in daylight. They and ε are means over polarisations. The film is free-standing and has that mean ε, and the sunlight is AM1.5G. The sphere is far smaller than the wavelength, and a value for a range is a mean over photon energy.", "The lowest plasmon is taken as the first energy at which ε₁ rises through zero with an ε₂ under 2, or under 5 if that zero is sharp. The strongest peak of energy loss can lie far higher. Over 8 eV ε₁ often grazes zero, so the plasmon can be many eV wide, and another zero could have counted. Its energy hasn't been tested against measurement."], "structure": {"cell": {"a": 12.06, "b": 5.479, "c": 7.822, "beta": 108.8}, "sites": [["Pd", "4e", 0, 0.1763, 0.25], ["Pd", "8f", 0.1278, 0.4998, 0.0646], ["Bi", "8f", 0.1897, 0.0052, 0.0952], ["Se", "4e", 0, 0.6748, 0.25]], "relaxed_in": "r²SCAN", "starting_structure": "a calculated one from the Alexandria database"}, "values": {"unscreened_plasma_energy_of_free_electrons_eV": 3.53, "least_unscreened_plasma_energy_over_polarisations_eV": 2.64, "polarisation_of_plasmon_and_onset": "in the direction in which the crystal conducts best", "lowest_plasmon_eV": 15.72, "interband_onset_eV": null, "reflectance_percent": {"450 nm": 61, "550 nm": 64, "633 nm": 66, "650 nm": 66}, "permittivity_at_633_nm": {"ε1": -10, "ε2": 25}, "interband_ε2": {"0.5 eV": 95, "0.75 eV": 80, "1 eV": 59, "1.25 eV": 49, "1.5 eV": 36, "2 eV": 24, "3 eV": 13, "5 eV": 6.4}, "plasmonic_quality_−ε1/ε2_at_633_nm": 0.41, "colour_CIELAB": {"L*": 84, "a*": 0, "b*": 2, "C*": 2}, "sunlight_absorbed_by_an_opaque_piece_percent": 33, "daylight_through_a_10_nm_film_percent": 19, "width_of_hyperbolic_range_eV": 0.0, "absorption_of_a_small_sphere_in_water_um2_per_um3": {"400 to 700 nm": 14, "700 to 1350 nm": 3.4}, "mean_interband_ε2_from_800_to_2500_nm": 62}, "ground_state": {"method": "r²SCAN", "program": "dft", "energy_above_hull_meV_per_atom": 95, "magnetic_order": "none"}, "notes_on_the_results": {"notes": ["The free electrons' plasma energy is 3.53 eV (4.2 along b, 3.5 at 5° from c and 2.6 nearly perpendicular to the bc plane). The plasmon is given for light polarised in the direction in which the crystal conducts best. That polarisation's ε₁ first rises through zero at 11.13 eV, but with an ε₂ of 2.2 that is too damped to count as a plasmon. With such a loss a zero counts only if its width is under a fifth of its energy, and this one's width is more than that energy. The lowest zero that is sharp, or has little loss, is the plasmon at 15.72 eV.", "For light polarised in the direction in which the crystal conducts best, the ε₂ of the transitions between bands is already over 1 at 0.3 eV, the lowest energy that is looked at, so no onset is given. A clear window, in which it stays under 1 just above the plasmon, is looked for only where the plasmon lies under 5 eV.", "At 633 nm, depending on the polarisation, the reflectance runs from 62 to 69%, a contrast of 7 points.", "The absorption of a small sphere of it in water has no strong, clear peak between 0.5 and 5 eV, but rises to 81 μm² per μm³ by 5 eV. The sphere's plasmon needs ε₁ near −3.5 and a small ε₂.", "From 0.3 eV, the lowest energy that is looked at, to 0.98 eV, ε₁ is negative for one polarisation and positive for another. But to count as hyperbolic it has to be larger in size than ε₂ in both, and no such range is 0.05 eV wide. Within that stretch it comes nearest at 0.46 eV, where ε is −47 + 140i along b and 25 + 105i at 51° from c."]}, "run_times": {"this_property": ["r²SCAN single point with independent-particle optics (12 atoms, 240 k-points, 120-point k-mesh for the optics, 203 bands, k·p interpolation between the k-points): 71 s on 16 vCPUs (Intel Xeon)."]}}